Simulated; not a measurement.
{"material": "amorphous Hf₀.₇Lu₀.₃O₁.₈₅ on Si", "family": "amorphous insulators on silicon, germanium and other cubic channels", "design": {"channel": "Si", "host": "Hf", "guest": "Lu", "share": 0.3, "nitrogen": 0}, "what": "one periodic stack of amorphous Hf₀.₇Lu₀.₃O₁.₈₅ and Si(001), with two interfaces", "formula": "Hf28Lu12O90Si88", "method": "A stack is periodic, with two abrupt interfaces on Si(001), and has no native oxide, interlayer, hydrogen or fixed charge. The insulator has just enough extra anions to take the electrons of the faces' cut bonds. The insulator was melted and quenched between the faces by the learned potential PET-MAD, with every mass set to 25 u, under restraints that keep the channel whole, its back bonds free of anions, the anions apart and the film unpolarised. Then r²SCAN relaxed it for up to about eight steps at one k-point, with the channel's inner planes held, and lined up the two sides by the potentials at their atoms. The insulator's edges are medians over 6 cells of the glass alone, which PET-MAD quenched and r²SCAN relaxed. They are from PBE0 with 1/ε∞ of exact exchange, in one snapshot of PET-MAD's zero-point and 300 K vibrations. The channel's edges are HSE06's at r²SCAN's lattice, with the valence edge raised as spin–orbit coupling raises r²SCAN's. The code is our DFT code, but for the channel's lattice and spin–orbit shift and the glass's ε∞, which are VASP's.", "check_against_measurements": {"summary": "This method failed its check, against internal photoemission from one group on 12 channels and photoemission from seven groups on silicon. Between channels, a change in the insulator's conduction edge over the channel's valence edge was 0.68 eV off (root mean square), where 0.5 was allowed and predicting no change gives 0.70. A change of insulator was 0.69 eV off for electrons, against 0.64, and 0.87 for holes, against 0.92. Without silica, both were about twice as far off as predicting no change. Against internal photoemission, the conduction edges of insulators other than silica lay 0.5 eV too low on silicon, on average, and 0.5 eV too high on germanium. Barriers for holes were 0.7 eV too high on average, and Al₂O₃'s and HfO₂'s on silicon 0.9 to 2.3 eV too high. Nine of the alloy channels weren't compared, SiGe among them. The channel's gap, which the barrier for electrons subtracts, is unchecked, as are the density, the permittivity and the bonds.", "properties": {}}, "caveats": ["The potential feels no long-range field, and it sets where the ions near the interface end up, and so the interface's dipole. Melting eight pairs again in r²SCAN moved their mean barriers by up to 0.7 eV, and the standard errors leave that out.", "A stack has a gap if r²SCAN gives it over 0.3 eV at its one k-point. The others are averaged in, and the mean is unsound if they are the majority.", "By our own rule, a cell is partly crystallised if its cations' strongest Bragg peak is over half a perfect crystal's. Glassy ones have 0.15 to 0.4 of it, and some lie between.", "The hybrid's gaps of these glasses can miss those of real films by about 2 eV either way. Silica's is 9.9 eV against a measured 8.9 (Afanas'ev and Stesmans, 2000)."], "against_photoemission": "This very pair wasn't compared. In the check's HfO₂ on Si, the insulator's conduction edge over the channel's valence edge is 0.65 eV below the median of 3 series of measurements (whose values span 0.1 eV), and the barrier for holes is 1.12 eV above the median of 6 series of measurements (whose values span 0.6 eV). In the check's Hf₀.₇Si₀.₃O₂ on Si, the insulator's conduction edge over the channel's valence edge is 0.37 eV below the median of 2 series of measurements (whose values span 0.5 eV), and the barrier for holes is 1.20 eV above the median of 2 series of measurements (whose values span 0.6 eV). In the check's Hf₀.₉Si₀.₁O₂ on Si, the insulator's conduction edge over the channel's valence edge is 0.25 eV below one group's measured value, and the barrier for holes is 0.63 eV above one group's measured value. This design may miss by another amount.", "this_stack": {"electron_barrier_ev": 1.512, "hole_barrier_ev": 3.472, "r2scan_gap_at_one_k_point_ev": 1.277}, "mean_of_all_stacks": {"electron_barrier_ev": 1.491, "hole_barrier_ev": 3.492, "percent_with_a_gap": 100.0}, "partly_crystallised": false, "strongest_bragg_peak_of_the_cations": 0.293, "mean_atom_of_the_channel_faces": {"bonds_to_insulator_anions": 2.0, "bonds_to_insulator_cations": 0.0, "bonds_along_the_face": 0.0, "share_with_under_four_bonds": 0.0}, "largest_force_left_ev_angstrom": 0.089, "quench_ps": 13.8, "structure_from_learned_potential": {"lattice_angstrom": [[10.88, 0.0, 0.0], [0.0, 10.88, 0.0], [0.0, 0.0, 30.095]], "sites_fractional": [["Si", 0.9754, 0.979, 0.4548], ["Si", 0.258, 0.2643, 0.4513], ["Si", 0.9825, 0.4838, 0.4518], ["Si", 0.2785, 0.7681, 0.4567], ["Si", 0.4908, 0.9737, 0.4573], ["Si", 0.7725, 0.2789, 0.4534], ["Si", 0.4682, 0.4916, 0.457], ["Si", 0.7723, 0.7699, 0.4495], ["Si", 0.1227, 0.3757, 0.406], ["Si", 0.3763, 0.1172, 0.4117], ["Si", 0.1266, 0.8734, 0.4119], ["Si", 0.3751, 0.6307, 0.4071], ["Si", 0.6217, 0.3839, 0.412], ["Si", 0.8714, 0.1249, 0.4091], ["Si", 0.6252, 0.875, 0.4066], ["Si", 0.8796, 0.6268, 0.4063], ["Si", 0.9985, 0.2469, 0.3622], ["Si", 0.2484, 0.9995, 0.3641], ["Si", 0.0059, 0.7517, 0.3625], ["Si", 0.2499, 0.5024, 0.362], ["Si", 0.5003, 0.2498, 0.3652], ["Si", 0.7486, 0.0025, 0.362], ["Si", 0.5025, 0.7493, 0.3613], ["Si", 0.7473, 0.5023, 0.363], ["Si", 0.125, 0.125, 0.3163], ["Si", 0.375, 0.375, 0.3163], ["Si", 0.125, 0.625, 0.3163], ["Si", 0.375, 0.875, 0.3163], ["Si", 0.625, 0.125, 0.3163], ["Si", 0.875, 0.375, 0.3163], ["Si", 0.625, 0.625, 0.3163], ["Si", 0.875, 0.875, 0.3163], ["Si", 0.0, 0.0, 0.2711], ["Si", 0.25, 0.25, 0.2711], ["Si", 0.0, 0.5, 0.2711], ["Si", 0.25, 0.75, 0.2711], ["Si", 0.5, 0.0, 0.2711], ["Si", 0.75, 0.25, 0.2711], ["Si", 0.5, 0.5, 0.2711], ["Si", 0.75, 0.75, 0.2711], ["Si", 0.125, 0.375, 0.2259], ["Si", 0.375, 0.125, 0.2259], ["Si", 0.125, 0.875, 0.2259], ["Si", 0.375, 0.625, 0.2259], ["Si", 0.625, 0.375, 0.2259], ["Si", 0.875, 0.125, 0.2259], ["Si", 0.625, 0.875, 0.2259], ["Si", 0.875, 0.625, 0.2259], ["Si", 0.0, 0.25, 0.1808], ["Si", 0.25, 0.0, 0.1808], ["Si", 0.0, 0.75, 0.1808], ["Si", 0.25, 0.5, 0.1808], ["Si", 0.5, 0.25, 0.1808], ["Si", 0.75, 0.0, 0.1808], ["Si", 0.5, 0.75, 0.1808], ["Si", 0.75, 0.5, 0.1808], ["Si", 0.125, 0.125, 0.1356], ["Si", 0.375, 0.375, 0.1356], ["Si", 0.125, 0.625, 0.1356], ["Si", 0.375, 0.875, 0.1356], ["Si", 0.625, 0.125, 0.1356], ["Si", 0.875, 0.375, 0.1356], ["Si", 0.625, 0.625, 0.1356], ["Si", 0.875, 0.875, 0.1356], ["Si", 0.9999, 0.9966, 0.09], ["Si", 0.258, 0.2459, 0.093], ["Si", 0.9957, 0.502, 0.0911], ["Si", 0.2529, 0.7532, 0.088], ["Si", 0.5013, 0.9943, 0.0876], ["Si", 0.7506, 0.2507, 0.0895], ["Si", 0.4973, 0.5003, 0.0899], ["Si", 0.7496, 0.7518, 0.0892], ["Si", 0.1346, 0.3766, 0.0534], ["Si", 0.3737, 0.1244, 0.044], ["Si", 0.1261, 0.8801, 0.0417], ["Si", 0.3786, 0.6242, 0.0425], ["Si", 0.6216, 0.3762, 0.0446], ["Si", 0.8737, 0.1193, 0.0453], ["Si", 0.631, 0.8715, 0.0397], ["Si", 0.8708, 0.6252, 0.0435], ["Si", 0.0218, 0.2421, 0.0118], ["Si", 0.2198, 0.0396, 0.9971], ["Si", 0.0166, 0.7312, 0.0002], ["Si", 0.2223, 0.516, 0.0034], ["Si", 0.5179, 0.2302, 0.0004], ["Si", 0.7329, 0.0238, 0.9936], ["Si", 0.5242, 0.7243, 0.9953], ["Si", 0.7267, 0.5161, 0.9987], ["O", 0.3396, 0.5261, 0.8633], ["O", 0.3274, 0.8154, 0.7252], ["Hf", 0.7919, 0.0568, 0.8781], ["Lu", 0.3779, 0.0031, 0.7178], ["Lu", 0.3334, 0.3882, 0.5351], ["O", 0.6236, 0.2724, 0.7435], ["Hf", 0.4923, 0.9693, 0.8218], ["O", 0.0647, 0.4378, 0.7887], ["O", 0.4601, 0.7837, 0.9529], ["O", 0.6244, 0.1276, 0.9909], ["O", 0.4763, 0.1724, 0.8205], ["O", 0.0146, 0.5171, 0.6102], ["Hf", 0.2924, 0.1906, 0.8008], ["Lu", 0.6811, 0.3152, 0.8144], ["O", 0.8126, 0.4423, 0.7793], ["O", 0.9163, 0.7144, 0.5658], ["O", 0.2095, 0.2466, 0.503], ["O", 0.5709, 0.8044, 0.566], ["Lu", 0.9394, 0.3699, 0.7313], ["O", 0.8737, 0.6734, 0.7891], ["Lu", 0.3359, 0.8549, 0.9084], ["O", 0.1107, 0.615, 0.994], ["O", 0.7602, 0.4991, 0.6081], ["O", 0.5736, 0.4968, 0.7802], ["Lu", 0.9074, 0.3307, 0.9145], ["O", 0.8074, 0.4268, 0.8624], ["Hf", 0.9001, 0.9665, 0.6294], ["O", 0.5354, 0.064, 0.5874], ["O", 0.3403, 0.623, 0.7818], ["O", 0.5989, 0.5326, 0.6947], ["Lu", 0.6694, 0.1913, 0.6783], ["O", 0.6656, 0.197, 0.8814], ["Hf", 0.9743, 0.055, 0.7869], ["Hf", 0.492, 0.4, 0.7281], ["O", 0.0375, 0.0432, 0.4974], ["O", 0.9988, 0.8274, 0.6595], ["O", 0.5727, 0.0298, 0.4973], ["O", 0.4478, 0.599, 0.6173], ["Hf", 0.8706, 0.3469, 0.6103], ["O", 0.462, 0.5333, 0.51], ["O", 0.9007, 0.9019, 0.8553], ["Hf", 0.3963, 0.1783, 0.6188], ["O", 0.8383, 0.3066, 0.6729], ["O", 0.6492, 0.7453, 0.7749], ["O", 0.9794, 0.1008, 0.6601], ["O", 0.2693, 0.1642, 0.7343], ["Hf", 0.9467, 0.527, 0.8287], ["Lu", 0.1964, 0.4779, 0.6427], ["O", 0.5098, 0.3119, 0.6662], ["O", 0.2886, 0.2152, 0.8748], ["O", 0.7663, 0.4553, 0.9502], ["O", 0.1958, 0.718, 0.9169], ["O", 0.6155, 0.6847, 0.8613], ["O", 0.3436, 0.5127, 0.6994], ["O", 0.2773, 0.1118, 0.5753], ["O", 0.881, 0.3786, 0.4636], ["O", 0.4597, 0.3195, 0.5805], ["Hf", 0.7604, 0.7801, 0.8303], ["O", 0.7865, 0.741, 0.7035], ["O", 0.4665, 0.268, 0.9519], ["O", 0.4902, 0.0692, 0.6659], ["O", 0.847, 0.6615, 0.8763], ["Lu", 0.8657, 0.6484, 0.639], ["O", 0.4543, 0.017, 0.8877], ["O", 0.0566, 0.9742, 0.5909], ["O", 0.0831, 0.6544, 0.847], ["O", 0.0322, 0.5371, 0.4985], ["Lu", 0.9731, 0.7731, 0.7348], ["Lu", 0.5734, 0.4517, 0.621], ["O", 0.96, 0.3364, 0.9783], ["O", 0.7131, 0.7126, 0.4943], ["O", 0.2261, 0.0177, 0.6665], ["Hf", 0.1082, 0.1226, 0.5514], ["O", 0.7926, 0.9901, 0.5641], ["O", 0.7731, 0.0008, 0.9425], ["O", 0.3811, 0.8382, 0.6244], ["O", 0.8449, 0.9296, 0.7598], ["O", 0.8363, 0.1493, 0.8186], ["O", 0.9999, 0.2497, 0.5771], ["O", 0.7205, 0.2397, 0.5996], ["O", 0.147, 0.9265, 0.8766], ["O", 0.2174, 0.6853, 0.6572], ["O", 0.1315, 0.6677, 0.7517], ["O", 0.3229, 0.9964, 0.7921], ["O", 0.6694, 0.9412, 0.8444], ["Hf", 0.2127, 0.4993, 0.7539], ["O", 0.7284, 0.9988, 0.6696], ["Hf", 0.6958, 0.5435, 0.896], ["O", 0.2421, 0.6896, 0.5002], ["O", 0.6278, 0.6196, 0.975], ["Hf", 0.5669, 0.9049, 0.6245], ["Hf", 0.1807, 0.8589, 0.6302], ["O", 0.1203, 0.1323, 0.8245], ["Hf", 0.3988, 0.6895, 0.6748], ["O", 0.9635, 0.1439, 0.9001], ["Hf", 0.0817, 0.624, 0.5531], ["Hf", 0.1953, 0.5424, 0.8986], ["Hf", 0.6858, 0.8856, 0.7258], ["Hf", 0.7315, 0.5878, 0.7414], ["O", 0.2435, 0.2755, 0.6424], ["O", 0.9709, 0.7815, 0.9521], ["O", 0.257, 0.011, 0.9455], ["O", 0.0116, 0.1769, 0.7414], ["Hf", 0.7587, 0.8052, 0.5498], ["O", 0.725, 0.2384, 0.502], ["O", 0.0414, 0.4411, 0.8842], ["O", 0.3879, 0.868, 0.4745], ["O", 0.3679, 0.3716, 0.4624], ["O", 0.8693, 0.8758, 0.4723], ["O", 0.7525, 0.8118, 0.6185], ["Lu", 0.3847, 0.7053, 0.5584], ["Hf", 0.0259, 0.7875, 0.889], ["Hf", 0.4734, 0.5941, 0.8276], ["O", 0.3955, 0.8031, 0.8358], ["O", 0.1167, 0.1475, 0.984], ["Hf", 0.1364, 0.1747, 0.6861], ["O", 0.1881, 0.7675, 0.5736], ["O", 0.5485, 0.8114, 0.6838], ["Hf", 0.2479, 0.7958, 0.7832], ["O", 0.1202, 0.3938, 0.7032], ["O", 0.3414, 0.3645, 0.7746], ["O", 0.0881, 0.8999, 0.7736], ["O", 0.236, 0.519, 0.5709], ["O", 0.5536, 0.984, 0.7576], ["Hf", 0.6685, 0.119, 0.5467], ["O", 0.2543, 0.4636, 0.9545], ["Hf", 0.1431, 0.103, 0.892], ["O", 0.5693, 0.4439, 0.8654], ["O", 0.8878, 0.5463, 0.7032], ["Hf", 0.4758, 0.1963, 0.8914]]}, "structure_after_r2scan": {"lattice_angstrom": [[10.88, 0.0, 0.0], [0.0, 10.88, 0.0], [0.0, 0.0, 30.095]], "sites_fractional": [["Si", 0.9728, 0.9793, 0.4536], ["Si", 0.2589, 0.2651, 0.4497], ["Si", 0.9813, 0.4817, 0.4506], ["Si", 0.2757, 0.7669, 0.4551], ["Si", 0.4889, 0.9705, 0.4566], ["Si", 0.7697, 0.2804, 0.4522], ["Si", 0.4674, 0.4934, 0.455], ["Si", 0.771, 0.7685, 0.4481], ["Si", 0.1218, 0.3749, 0.4054], ["Si", 0.3762, 0.116, 0.4116], ["Si", 0.1243, 0.8738, 0.4114], ["Si", 0.3732, 0.6316, 0.4059], ["Si", 0.6208, 0.3852, 0.4109], ["Si", 0.8686, 0.1253, 0.4089], ["Si", 0.6238, 0.8742, 0.4061], ["Si", 0.8796, 0.626, 0.4058], ["Si", 0.9974, 0.2459, 0.3618], ["Si", 0.2481, 0.9989, 0.3636], ["Si", 0.0052, 0.7514, 0.3619], ["Si", 0.2492, 0.5013, 0.3614], ["Si", 0.4997, 0.2494, 0.3647], ["Si", 0.7479, 0.0017, 0.3615], ["Si", 0.5021, 0.7491, 0.3605], ["Si", 0.7476, 0.5022, 0.3622], ["Si", 0.125, 0.125, 0.3163], ["Si", 0.375, 0.375, 0.3163], ["Si", 0.125, 0.625, 0.3163], ["Si", 0.375, 0.875, 0.3163], ["Si", 0.625, 0.125, 0.3163], ["Si", 0.875, 0.375, 0.3163], ["Si", 0.625, 0.625, 0.3163], ["Si", 0.875, 0.875, 0.3163], ["Si", 0.0, 0.0, 0.2711], ["Si", 0.25, 0.25, 0.2711], ["Si", 0.0, 0.5, 0.2711], ["Si", 0.25, 0.75, 0.2711], ["Si", 0.5, 0.0, 0.2711], ["Si", 0.75, 0.25, 0.2711], ["Si", 0.5, 0.5, 0.2711], ["Si", 0.75, 0.75, 0.2711], ["Si", 0.125, 0.375, 0.2259], ["Si", 0.375, 0.125, 0.2259], ["Si", 0.125, 0.875, 0.2259], ["Si", 0.375, 0.625, 0.2259], ["Si", 0.625, 0.375, 0.2259], ["Si", 0.875, 0.125, 0.2259], ["Si", 0.625, 0.875, 0.2259], ["Si", 0.875, 0.625, 0.2259], ["Si", 0.0, 0.25, 0.1808], ["Si", 0.25, 0.0, 0.1808], ["Si", 0.0, 0.75, 0.1808], ["Si", 0.25, 0.5, 0.1808], ["Si", 0.5, 0.25, 0.1808], ["Si", 0.75, 0.0, 0.1808], ["Si", 0.5, 0.75, 0.1808], ["Si", 0.75, 0.5, 0.1808], ["Si", 0.125, 0.125, 0.1356], ["Si", 0.375, 0.375, 0.1356], ["Si", 0.125, 0.625, 0.1356], ["Si", 0.375, 0.875, 0.1356], ["Si", 0.625, 0.125, 0.1356], ["Si", 0.875, 0.375, 0.1356], ["Si", 0.625, 0.625, 0.1356], ["Si", 0.875, 0.875, 0.1356], ["Si", 0.9992, 0.9975, 0.0897], ["Si", 0.2574, 0.2463, 0.0928], ["Si", 0.9961, 0.5016, 0.0909], ["Si", 0.2527, 0.7531, 0.0881], ["Si", 0.5016, 0.9945, 0.0876], ["Si", 0.7504, 0.2504, 0.0892], ["Si", 0.4982, 0.4996, 0.0898], ["Si", 0.7493, 0.7518, 0.0888], ["Si", 0.1339, 0.3757, 0.0527], ["Si", 0.3733, 0.124, 0.0438], ["Si", 0.1255, 0.8797, 0.0415], ["Si", 0.3782, 0.6239, 0.0426], ["Si", 0.6219, 0.3757, 0.0433], ["Si", 0.8732, 0.12, 0.0443], ["Si", 0.6303, 0.8722, 0.039], ["Si", 0.8705, 0.6247, 0.043], ["Si", 0.0222, 0.2415, 0.0106], ["Si", 0.2201, 0.0381, 0.9969], ["Si", 0.0168, 0.7305, 0.9999], ["Si", 0.2228, 0.5161, 0.0036], ["Si", 0.5168, 0.2289, 0.9998], ["Si", 0.7326, 0.0243, 0.9931], ["Si", 0.5222, 0.7246, 0.9954], ["Si", 0.7262, 0.5178, 0.9977], ["O", 0.3481, 0.5336, 0.865], ["O", 0.3295, 0.8125, 0.7247], ["Hf", 0.7932, 0.058, 0.8774], ["Lu", 0.3762, 0.0018, 0.7168], ["Lu", 0.3341, 0.3898, 0.5334], ["O", 0.624, 0.2724, 0.742], ["Hf", 0.4948, 0.9697, 0.8202], ["O", 0.067, 0.4352, 0.787], ["O", 0.457, 0.7802, 0.9522], ["O", 0.6237, 0.1274, 0.9886], ["O", 0.4786, 0.172, 0.8196], ["O", 0.0153, 0.5186, 0.6087], ["Hf", 0.292, 0.1876, 0.8002], ["Lu", 0.6835, 0.3159, 0.8136], ["O", 0.813, 0.4409, 0.7771], ["O", 0.9192, 0.7173, 0.5635], ["O", 0.2114, 0.2473, 0.5018], ["O", 0.5716, 0.8042, 0.5641], ["Lu", 0.9401, 0.3679, 0.7297], ["O", 0.8774, 0.6707, 0.7864], ["Lu", 0.3377, 0.855, 0.9071], ["O", 0.1123, 0.6154, 0.9931], ["O", 0.7606, 0.4995, 0.6063], ["O", 0.5735, 0.4991, 0.7777], ["Lu", 0.9081, 0.3341, 0.913], ["O", 0.8112, 0.4327, 0.8602], ["Hf", 0.9011, 0.9676, 0.6268], ["O", 0.535, 0.0628, 0.5861], ["O", 0.3373, 0.6184, 0.7822], ["O", 0.6034, 0.5278, 0.6921], ["Lu", 0.6678, 0.1914, 0.6769], ["O", 0.668, 0.1994, 0.8803], ["Hf", 0.9747, 0.0525, 0.7866], ["Hf", 0.4935, 0.3997, 0.7266], ["O", 0.0358, 0.0438, 0.4962], ["O", 0.9995, 0.8285, 0.6573], ["O", 0.5718, 0.0264, 0.4967], ["O", 0.4469, 0.5976, 0.6149], ["Hf", 0.8696, 0.3471, 0.609], ["O", 0.4611, 0.5354, 0.5083], ["O", 0.9058, 0.9073, 0.8532], ["Hf", 0.395, 0.1762, 0.617], ["O", 0.8372, 0.3068, 0.6716], ["O", 0.6517, 0.7436, 0.772], ["O", 0.9797, 0.1027, 0.6574], ["O", 0.2662, 0.1621, 0.7333], ["Hf", 0.9529, 0.529, 0.8269], ["Lu", 0.1964, 0.4795, 0.6406], ["O", 0.5081, 0.3113, 0.6646], ["O", 0.29, 0.2102, 0.8735], ["O", 0.7697, 0.4619, 0.9486], ["O", 0.1953, 0.7186, 0.9157], ["O", 0.623, 0.6893, 0.8579], ["O", 0.3445, 0.5146, 0.6978], ["O", 0.2764, 0.107, 0.574], ["O", 0.8797, 0.3775, 0.4638], ["O", 0.4591, 0.3166, 0.5783], ["Hf", 0.7675, 0.7863, 0.8261], ["O", 0.7871, 0.74, 0.7007], ["O", 0.4642, 0.2649, 0.9509], ["O", 0.4894, 0.0693, 0.6648], ["O", 0.8545, 0.6682, 0.8735], ["Lu", 0.8668, 0.6488, 0.6363], ["O", 0.4587, 0.0139, 0.8867], ["O", 0.0563, 0.9746, 0.5886], ["O", 0.0886, 0.6576, 0.8441], ["O", 0.0325, 0.5354, 0.4971], ["Lu", 0.9745, 0.7697, 0.7321], ["Lu", 0.5735, 0.4504, 0.6191], ["O", 0.9627, 0.3358, 0.9763], ["O", 0.7124, 0.711, 0.4932], ["O", 0.2269, 0.0178, 0.6649], ["Hf", 0.1081, 0.1246, 0.5491], ["O", 0.7927, 0.9936, 0.5622], ["O", 0.7739, 0.0009, 0.9416], ["O", 0.3817, 0.8387, 0.6225], ["O", 0.8414, 0.921, 0.7614], ["O", 0.8373, 0.1506, 0.8171], ["O", 0.9982, 0.2501, 0.5749], ["O", 0.7184, 0.2416, 0.5987], ["O", 0.1477, 0.9271, 0.8755], ["O", 0.2166, 0.687, 0.655], ["O", 0.1326, 0.6643, 0.749], ["O", 0.324, 0.9978, 0.7916], ["O", 0.6722, 0.9436, 0.8424], ["Hf", 0.2146, 0.4962, 0.752], ["O", 0.7292, 0.9987, 0.6684], ["Hf", 0.7011, 0.5507, 0.8939], ["O", 0.2374, 0.6872, 0.4984], ["O", 0.6269, 0.6212, 0.9748], ["Hf", 0.5674, 0.9039, 0.6222], ["Hf", 0.1804, 0.8611, 0.6274], ["O", 0.1192, 0.1307, 0.8236], ["Hf", 0.3973, 0.6913, 0.6721], ["O", 0.9635, 0.146, 0.8987], ["Hf", 0.0846, 0.6259, 0.5502], ["Hf", 0.2003, 0.5435, 0.8987], ["Hf", 0.6857, 0.8836, 0.7236], ["Hf", 0.7334, 0.5863, 0.7389], ["O", 0.2428, 0.2755, 0.6398], ["O", 0.9728, 0.7803, 0.9513], ["O", 0.2581, 0.0084, 0.9451], ["O", 0.0081, 0.1723, 0.7396], ["Hf", 0.7616, 0.8075, 0.547], ["O", 0.7174, 0.2411, 0.5004], ["O", 0.0455, 0.4445, 0.883], ["O", 0.3861, 0.8644, 0.4744], ["O", 0.3682, 0.3728, 0.4609], ["O", 0.8663, 0.876, 0.4721], ["O", 0.7537, 0.8128, 0.6159], ["Lu", 0.3868, 0.7058, 0.5552], ["Hf", 0.0268, 0.7863, 0.8882], ["Hf", 0.4777, 0.5976, 0.8264], ["O", 0.399, 0.8018, 0.8338], ["O", 0.1169, 0.1457, 0.9829], ["Hf", 0.1367, 0.1752, 0.6844], ["O", 0.1916, 0.769, 0.5714], ["O", 0.5489, 0.8097, 0.6815], ["Hf", 0.2464, 0.7905, 0.7821], ["O", 0.121, 0.39, 0.7011], ["O", 0.3425, 0.3617, 0.7725], ["O", 0.0886, 0.8978, 0.7711], ["O", 0.2362, 0.5194, 0.5694], ["O", 0.5535, 0.9816, 0.7556], ["Hf", 0.6666, 0.12, 0.5451], ["O", 0.257, 0.4653, 0.9544], ["Hf", 0.1426, 0.1018, 0.8918], ["O", 0.5756, 0.4502, 0.8631], ["O", 0.8926, 0.5475, 0.7015], ["Hf", 0.4772, 0.1929, 0.8907]]}, "definitions": "The barrier for holes is the channel's valence edge less the insulator's, and that for electrons is the insulator's conduction edge less the channel's. By our own rule, the glass's valence edge passes over one filled level for every 20 anions, which in oxides usually puts it 0.2 to 0.7 eV under the highest, and with nitrogen can put it further. Its conduction edge passes over up to as many empty levels that are spread over fewer than ten atoms.", "run_times": ["r²SCAN and HSE06 on the channel's crystal in our DFT code (8 atoms): 26 s on 16 vCPUs (Intel Xeon).", "melt, quench and vibrations of the glass with PET-MAD, 6 runs (97 atoms): 1,562 to 2,015 s each on 4 vCPUs (AMD EPYC).", "r²SCAN relaxation of the glass in our DFT code, 6 runs (97 atoms): 125 to 621 s each on 16 vCPUs (AMD EPYC, Intel Xeon).", "levels of the glass in our DFT code, once with HSE06 and twice with dielectric-dependent PBE0, 6 runs (97 atoms): 399 to 731 s each on 16 vCPUs (AMD EPYC, Intel Xeon).", "melt and quench of the insulator on the channel with PET-MAD, 10 runs (218 atoms): 558 to 1,897 s each on 16 vCPUs (AMD EPYC, Intel Xeon).", "r²SCAN relaxation of the stack in our DFT code, 10 runs (218 atoms): 153 to 348 s each on 16 vCPUs (AMD EPYC, Intel Xeon)."]}